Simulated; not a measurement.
{"formula": "NaW2O2Br6", "space_group": "Imm2", "property": "magnetic moments under pressure", "method": {"name": "r²SCAN+U+rVV10 (U = 3 eV on W), from cells of slightly less and more volume with the shape and atoms relaxed, at 0 K", "program": "dft", "known_error": "In our tests of r²SCAN on three strongly magnetic metals, the net moment's fall with pressure was within 12% of the measured one in two of them, but three times too small in YFe₂, and in 29 crystals whose d ln m/d ln V was 1 or more, another meta-GGA found no magnetic order in half, and typically differed by a factor of two in the rest."}, "notes": ["Its molecules, chains or layers are only weakly bound to one another, so the modulus, and any slope per GPa, is rough.", "The values leave out spin–orbit coupling.", "The remaining notes are on the crystal's structure and ground state.", "The magnetic orders were compared without spin–orbit coupling, which is strong on W, and can change which is lowest.", "r²SCAN+U+rVV10 can choose the wrong magnetic order, or give one to a crystal that really has none.", "A U can give moments to a compound with one d electron that really has none, as it does the metal SrVO₃, and VO₂, whose ions really pair.", "With a U, an order of the d orbitals can distort a crystal far more than it really does."], "caution": "Some of these results are doubtful; see the notes after them.", "values": {"log_moment_slope_with_log_volume": 0.13, "hydrostatic_bulk_modulus_GPa": 21.6}, "structure": {"cell": {"a": 3.779, "b": 12.744, "c": 11.083}, "sites": [["Na", "2a", 0, 0, 0], ["W", "2b", 0, 0.5, 0.1702], ["W", "2b", 0, 0.5, 0.8204], ["O", "2a", 0, 0, 0.3241], ["O", "2a", 0, 0, 0.6606], ["Br", "4d", 0, 0.3594, 0.995], ["Br", "4d", 0, 0.3601, 0.6588], ["Br", "4d", 0, 0.3616, 0.3313]], "relaxed_in": "r²SCAN+U+rVV10 (U = 3 eV on W)", "starting_structure": "a calculated one from the Materials Project"}, "ground_state": {"method": "r²SCAN+U+rVV10", "program": "dft", "energy_above_hull_meV_per_atom": 16, "magnetic_order": "antiferromagnetic"}, "notes_on_the_results": {"notes": ["With 2% less and more volume (steps of 0.02 in ln V), and the shape and atoms relaxed, in the same magnetic order, the pressure changes by +0.48 and −0.38 GPa, which is a bulk modulus of 21.6 GPa. Each 1% of volume changes a by 0.05%, b by 0.79% and c by 0.16%.", "The integral of the spin density's size, which is 0.35 μB per atom, changes by −0.27% when squeezed and by +0.26% when stretched, so d ln m/d ln V is 0.13.", "Its elastic constants didn't settle whether the structure is mechanically stable, and these results are for it with its symmetry kept.", "The remaining notes are on the crystal's structure and ground state.", "The crystal's relaxation began in space group Immm with 11 atoms in the primitive cell, and didn't keep that symmetry.", "The ground state's Fermi level lies about 0.8 eV above a gap of about 0.6 eV, with 2 electrons between them for every 22 atoms.", "A U works against bonds between atoms of Mo or W, and favours moments in their place. In this crystal, atoms of Mo or W have moments, and their polyhedra share edges or faces. Not all such neighbours really bond. But if these do, their moments, their couplings and the gap may be false, and a form with shorter bonds may be more stable. An oxide may also seem much more stable than it is: of 36 with such moments, the U lowered the energy above the hull in 28, and by over 100 meV per atom in 11.", "The crystal comes out as a metal with its U, which suits insulators: a U favours moments, and an order of charges or orbitals that would open a gap can be missed."]}, "run_times": {"this_property": ["r²SCAN+U+rVV10 relaxation in a fixed cell, 7 runs (22 atoms, 180 k-points, spin-polarised): from 1.9 min (3 steps) to 4.7 min (9 steps) on 16 vCPUs (AMD EPYC), summing to 21 min."]}}